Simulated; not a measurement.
{"formula": "Ca3Au2Si4", "space_group": "C2/m", "property": "Mössbauer parameters", "of": {"nucleus": "197Au"}, "method": {"name": "r²SCAN", "program": "dft", "known_error": "Those of linear gold(I) were 11 to 38% too small, and those of square-planar gold(III) up to 1.9 mm/s off, most of all where the measured one is near zero."}, "notes": ["Spin–orbit coupling is left out, which can move the gradients at and beside Au. In our tests it moved some heavy elements' by next to nothing, and Bi's in Bi₂Se₃ by over half.", "The line was fitted to shifts from −1.47 to +2.45 mm/s, so one outside that range may be further off."], "values": {"sites": {"Au": {"isomer_shift_mm_per_s": null, "quadrupole_splitting_mm_per_s": 4.04, "Vzz_1e21_V_per_m2": 37.6, "asymmetry": 0.3, "Vzz_axis": "at 89° to its shortest bond (to Si)"}}}, "structure": {"cell": {"a": 11.34, "b": 4.095, "c": 8.478, "beta": 99.34}, "sites": [["Ca", "2a", 0, 0, 0], ["Ca", "4i", 0.3341, 0, 0.3334], ["Au", "4i", 0.3895, 0, 0.7227], ["Si", "4i", 0.0515, 0, 0.3939], ["Si", "4i", 0.2778, 0, 0.9421]], "relaxed_in": "r²SCAN", "starting_structure": "a calculated one from the Alexandria database"}, "ground_state": {"method": "r²SCAN", "program": "dft", "energy_above_hull_meV_per_atom": 33, "magnetic_order": "none"}, "notes_on_the_results": {"notes": ["The parameters are for atoms at rest. Velocities are for the γ ray of 77.3 keV. The splitting has the sign of eQVzz, for the ground level's tabulated quadrupole moment Q of +547 mb (Stone, IAEA, INDC(NDS)-0833, 2021).", "At Au the isomer shift comes out as +4.78 mm/s.", "By Löwdin's projections in the DFT code, Au's d orbitals hold 9.57 electrons, and dxy + dx²−y² − (dxz + dyz)/2 − dz² is −0.08, with z along the axis of Vzz. These counts move charge from anions to cations, so they compare only between sites with like neighbours, and to about 0.03 electron. A positive imbalance makes Vzz more positive, but uneven p orbitals, which aren't counted, often outweigh it.", "The isomer shift is against a source in Pt, from the density at the nucleus by a straight line that is fitted to the measured shifts of 12 sites. It misses those by nearly a fifth of their range, so the shift isn't given as a value."]}, "run_times": {"this_property": ["r²SCAN single point with electric field gradients (9 atoms, 2,400 k-points): 66 s on 16 vCPUs (Intel Xeon).", "r²SCAN single point with electric field gradients on a coarser k-mesh as a check (9 atoms, 1,080 k-points): 64 s on 4 vCPUs (Intel Xeon).", "r²SCAN single point (9 atoms, 480 k-points): 11 s on 16 vCPUs (AMD EPYC).", "Together these used 25 vCPU-minutes."]}}